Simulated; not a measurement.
{"material": "amorphous SiO₂/largely crystalline HfO₂ with an oxide layer of 75% U and 25% Yb", "family": "dipole layers between amorphous silica and largely crystalline hafnia", "design": {"dopant": "U", "codopant": "Yb", "share": 25}, "added_cations_1e14_per_cm2": {"U": 5.44, "Yb": 1.81}, "method": "Learned potentials made this structure. NEP89 quenched the two films, and PET-MAD relaxed them, and then, with every mass set to 25 u, melted the middle of the stack at 5000 K, held it at 3200 K for 4.5 ps, cooled it to 1400 K in 9 ps and then to 100 K, and relaxed it. r²SCAN in VASP at 420 eV (PAW, Γ point, dipole correction) then relaxed it for up to 12 steps, towards 0.12 eV/Å. Atoms tagged 0 stayed where the potentials put them, and those tagged 2 moved as one body. A threshold shift is the vacuum step of a blank, which is the same stack with a layer of HfO₂, less this stack's. The learned potential is poor for open 4f shells, so it melted Lu in place of Yb, and only the DFT relaxation tells the two apart. There Yb is trivalent, with its 4f electrons held in the core, so their levels are left out of the gap. Our DFT code has no PAW file of Eu, Gd or Yb with 4f in the core, so VASP calculated these cells. The undoped ones are our DFT code's.", "check_against_measurements": "This method missed its check: for six elements, differences between mean shifts were 0.32 V off, where 0.25 was allowed and predicting no change gives 0.44. That supports a large change's direction, and not its size. The other quantities are unchecked. No measured shift was compared for U. No measured shift was compared for Yb.", "limits": "There is no silicon channel, gate metal or fixed charge, and the layer was put at the interface by hand. The potentials have no explicit long-range electrostatics. PET-MAD's energies favour large dipoles more than r²SCAN's do, so it probably exaggerates differences between layers. The slab's free faces can set its gap. The melt's height is fixed by an assumed volume for each oxide, which the added thickness mostly repeats.", "note": "This is one small glass. Its step scatters from glass to glass by 0.6 to 1.2 V, depending on the layer, so only the mean of many is a prediction. A state's shares are of its weight inside VASP's PAW spheres, and another division would give other shares.", "zero_of_the_shifts": "The blank only adds HfO₂ to HfO₂, which should shift nothing, yet its vacuum step lies 0.26 ± 0.05 V from that of the stack with no layer, for an unknown cause. So the zero of these shifts is unsure by about that much, and those from the blank were mostly more negative than the measured ones. This layer's mean shift is negative from the blank and positive from the stack with no layer, so the calculation doesn't show which way it moves a threshold.", "threshold_shift_of_all_cells_V": {"mean": -0.079, "standard_error": 0.065, "cells": 127, "mean_from_the_stack_with_no_layer": 0.186}, "r2SCAN": {"vacuum_step_hafnia_less_silica_eV": -2.177, "slab_gap_eV": 1.201, "highest_filled_state_shares": {"Si": 0.0, "O": 0.96, "Hf": 0.0, "U": 0.02, "Yb": 0.02}, "lowest_empty_state_shares": {"Si": 0.0, "O": 0.02, "Hf": 0.0, "U": 0.98, "Yb": 0.0}, "threshold_shift_V": 0.669, "largest_force_left_eV_per_angstrom": 0.46, "dopants": {"U": {"effective_coordination_number": 5.13, "oxygen_bond_angstrom": 2.039, "share_of_its_oxygens_on_Si": 0.26, "share_of_its_oxygens_on_Hf": 0.56}, "Yb": {"effective_coordination_number": 4.31, "oxygen_bond_angstrom": 2.15, "share_of_its_oxygens_on_Si": 0.8, "share_of_its_oxygens_on_Hf": 0.1}}, "Si_O_Si_bridges": 40, "oxygens_on_one_Si": 17, "O_O_bonds": 0}, "structure_from_the_learned_potentials": {"cell_angstrom": [10.5, 10.5, 30.0], "elements": "Si O O O O O O Si O Si O O Si O Si Si O O O O O O O Si O Si Si Si O Si O O Si O Si O O O Si Si O O O O O O Si Si O O O O O O Si Si O O O O O Si Si O O O O Si O Si O Si O Hf Hf O Hf Hf Hf O O Hf Hf O O Hf Hf O Hf O O O O O O O Hf O Hf Hf O O O Hf O O O O O O Hf O O Hf O O O Hf O O O Hf O O O Hf O Hf O O O O O O O Hf Hf O Hf Hf O O O O O U O O O O O O O O U O O O O Yb O O O U Yb O O O U U O O U", "tags": "00010101010100010110011010101001110000010110100111100011001011001011111012222121222122121121212221111221221122111111122222211221112121211221211111111111111111111111111111111", "positions_angstrom": [[4.192, 7.309, 6.127], [10.113, 2.678, 6.803], [5.676, 0.878, 5.005], [7.438, 3.317, 11.895], [7.445, 2.252, 6.51], [5.478, 4.869, 16.36], [2.158, 2.069, 6.281], [2.585, 9.194, 11.304], [2.629, 6.923, 5.899], [3.986, 5.346, 11.051], [1.363, 6.406, 8.227], [2.574, 5.288, 10.278], [7.486, 5.762, 8.461], [6.693, 7.176, 8.348], [5.198, 10.013, 5.824], [8.146, 0.349, 9.626], [8.448, 8.192, 6.26], [7.453, 5.066, 9.905], [9.52, 7.601, 15.206], [10.499, 6.681, 5.859], [5.989, 3.708, 5.137], [2.946, 2.4, 10.93], [0.525, 5.071, 15.891], [3.377, 1.341, 7.077], [5.966, 0.081, 15.614], [1.363, 6.176, 6.599], [0.133, 0.768, 11.283], [5.959, 2.256, 5.887], [3.98, 10.15, 11.193], [1.162, 3.162, 6.963], [6.44, 9.789, 6.845], [8.242, 5.68, 17.211], [1.578, 6.502, 9.82], [9.146, 0.167, 10.883], [8.837, 1.728, 7.107], [5.156, 6.067, 5.767], [8.263, 9.516, 8.663], [6.666, 4.734, 7.507], [5.213, 7.354, 8.965], [10.214, 6.287, 12.213], [4.788, 8.552, 5.22], [4.842, 6.349, 10.112], [6.64, 5.942, 12.164], [4.737, 2.256, 6.987], [5.185, 8.876, 9.47], [1.644, 3.34, 8.518], [6.424, 5.077, 5.913], [5.553, 9.843, 10.663], [6.563, 0.521, 10.136], [3.64, 5.902, 12.539], [4.075, 2.601, 17.496], [8.926, 6.031, 7.777], [8.643, 1.626, 8.715], [3.774, 10.405, 6.493], [6.709, 4.565, 11.281], [6.875, 0.4, 14.233], [4.245, 7.67, 7.724], [7.83, 5.786, 5.412], [2.281, 7.953, 10.254], [1.404, 4.589, 6.276], [7.665, 9.45, 14.082], [4.65, 3.397, 16.067], [8.938, 6.659, 6.267], [8.978, 0.225, 6.495], [5.065, 4.126, 11.206], [2.813, 1.052, 8.574], [0.189, 6.248, 10.642], [2.086, 2.145, 9.596], [0.631, 1.536, 9.955], [2.619, 6.935, 13.261], [1.084, 6.581, 13.049], [8.029, 9.513, 7.053], [5.625, 7.195, 20.173], [9.622, 1.51, 24.569], [4.374, 9.343, 23.468], [0.876, 7.904, 24.992], [6.123, 1.508, 24.569], [6.368, 5.498, 20.81], [9.622, 6.759, 24.568], [4.362, 4.53, 21.249], [2.624, 8.227, 23.175], [7.872, 9.346, 23.471], [2.624, 6.756, 24.565], [4.48, 1.73, 21.207], [0.87, 5.464, 24.934], [0.873, 4.093, 23.466], [7.08, 8.348, 19.592], [7.868, 5.466, 24.941], [4.386, 3.098, 19.656], [0.8, 4.024, 21.323], [7.874, 2.658, 24.995], [8.484, 3.958, 15.321], [6.124, 2.979, 23.18], [3.149, 0.325, 14.047], [7.875, 7.908, 24.995], [4.373, 7.905, 24.994], [7.872, 4.096, 23.469], [4.735, 8.278, 16.428], [6.19, 0.65, 20.84], [5.524, 0.875, 17.45], [2.819, 4.445, 19.188], [2.624, 2.976, 23.174], [4.371, 2.655, 24.994], [2.207, 5.316, 20.913], [7.868, 0.217, 24.944], [9.611, 0.257, 22.984], [10.491, 1.381, 19.749], [9.37, 8.969, 19.456], [0.876, 2.655, 24.993], [2.619, 0.252, 22.983], [2.852, 0.223, 20.943], [5.99, 1.956, 19.184], [3.67, 0.167, 16.86], [10.044, 6.918, 19.53], [6.21, 2.568, 16.486], [8.611, 3.238, 18.629], [7.17, 6.528, 14.683], [0.874, 9.343, 23.467], [9.622, 8.231, 23.18], [6.119, 0.256, 22.983], [0.87, 0.214, 24.936], [4.373, 4.094, 23.466], [2.62, 5.502, 22.982], [6.034, 10.042, 19.065], [4.444, 9.669, 21.324], [6.124, 6.756, 24.568], [6.117, 5.505, 22.982], [7.222, 4.033, 17.522], [5.952, 4.53, 19.09], [1.18, 6.936, 20.629], [4.374, 0.214, 24.939], [2.976, 7.075, 14.824], [6.124, 8.229, 23.18], [0.955, 9.828, 21.407], [9.611, 5.506, 22.982], [4.098, 6.372, 16.309], [9.361, 3.094, 20.373], [9.623, 2.98, 23.18], [2.624, 1.507, 24.566], [9.61, 10.452, 20.831], [4.373, 5.463, 24.938], [10.364, 7.515, 17.625], [7.89, 4.166, 21.33], [0.156, 5.046, 18.94], [8.166, 1.495, 20.92], [9.058, 5.763, 15.293], [2.226, 9.894, 19.096], [8.16, 6.608, 20.196], [9.612, 5.022, 13.048], [7.568, 8.168, 17.653], [0.598, 10.174, 16.784], [5.722, 0.599, 13.108], [2.665, 6.492, 17.606], [4.393, 2.873, 14.567], [1.6, 4.71, 17.466], [9.08, 7.431, 12.36], [5.186, 8.292, 13.865], [2.686, 1.814, 19.597], [2.841, 8.452, 12.734], [4.11, 1.904, 12.717], [8.342, 0.175, 17.125], [10.487, 1.703, 12.552], [1.27, 10.083, 11.466], [9.264, 9.09, 17.052], [8.939, 2.89, 13.243], [3.151, 4.452, 16.099], [1.121, 2.556, 17.218], [6.519, 8.904, 11.576], [4.061, 9.494, 15.015], [1.725, 0.877, 17.982], [7.951, 1.518, 14.384], [7.646, 9.507, 21.273], [7.102, 7.731, 13.093]]}, "structure_after_r2SCAN": {"cell_angstrom": [10.5, 10.5, 30.0], "elements": "Si O O O O O O Si O Si O O Si O Si Si O O O O O O O Si O Si Si Si O Si O O Si O Si O O O Si Si O O O O O O Si Si O O O O O O Si Si O O O O O Si Si O O O O Si O Si O Si O Hf Hf O Hf Hf Hf O O Hf Hf O O Hf Hf O Hf O O O O O O O Hf O Hf Hf O O O Hf O O O O O O Hf O O Hf O O O Hf O O O Hf O O O Hf O Hf O O O O O O O Hf Hf O Hf Hf O O O O O U O O O O O O O O U O O O O Yb O O O U Yb O O O U U O O U", "tags": "00010101010100010110011010101001110000010110100111100011001011001011111012222121222122121121212221111221221122111111122222211221112121211221211111111111111111111111111111111", "positions_angstrom": [[4.192, 7.309, 6.127], [10.113, 2.678, 6.803], [5.676, 0.878, 5.005], [7.597, 3.372, 11.939], [7.445, 2.252, 6.51], [5.731, 4.716, 16.348], [2.158, 2.069, 6.281], [2.639, 9.184, 11.315], [2.629, 6.923, 5.899], [4.054, 5.28, 11.003], [1.363, 6.406, 8.227], [2.646, 5.251, 10.227], [7.486, 5.762, 8.461], [6.693, 7.176, 8.348], [5.198, 10.013, 5.824], [8.173, 0.345, 9.619], [8.448, 8.192, 6.26], [7.503, 5.072, 9.911], [9.634, 7.743, 15.23], [10.499, 6.681, 5.859], [5.989, 3.708, 5.137], [3.001, 2.44, 10.906], [0.712, 5.098, 15.915], [3.377, 1.341, 7.077], [6.056, 0.044, 15.376], [1.363, 6.176, 6.599], [0.167, 0.729, 11.296], [5.959, 2.256, 5.887], [4.015, 10.17, 11.231], [1.162, 3.162, 6.963], [6.44, 9.789, 6.845], [8.455, 5.648, 17.238], [1.645, 6.478, 9.805], [9.182, 0.15, 10.877], [8.837, 1.728, 7.107], [5.156, 6.067, 5.767], [8.263, 9.516, 8.663], [6.666, 4.734, 7.507], [5.213, 7.354, 8.965], [10.347, 6.316, 12.252], [4.788, 8.552, 5.22], [4.912, 6.283, 10.08], [6.724, 5.937, 12.19], [4.737, 2.256, 6.987], [5.14, 8.851, 9.535], [1.644, 3.34, 8.518], [6.424, 5.077, 5.913], [5.594, 9.841, 10.691], [6.596, 0.494, 10.115], [3.712, 5.859, 12.491], [4.286, 2.56, 17.456], [8.926, 6.031, 7.777], [8.643, 1.626, 8.715], [3.774, 10.405, 6.493], [6.799, 4.56, 11.286], [6.988, 0.415, 14.015], [4.245, 7.67, 7.724], [7.83, 5.786, 5.412], [2.343, 7.922, 10.28], [1.404, 4.589, 6.276], [7.826, 9.488, 13.883], [4.969, 3.224, 16.046], [8.938, 6.659, 6.267], [8.978, 0.225, 6.495], [5.166, 4.085, 11.227], [2.813, 1.052, 8.574], [0.296, 6.197, 10.694], [2.111, 2.156, 9.587], [0.68, 1.529, 10.001], [2.752, 6.911, 13.252], [1.198, 6.583, 13.124], [8.029, 9.513, 7.053], [5.953, 7.05, 20.19], [9.954, 1.404, 24.511], [4.706, 9.237, 23.41], [1.207, 7.798, 24.934], [6.454, 1.402, 24.511], [6.682, 5.331, 20.754], [9.954, 6.653, 24.51], [4.704, 4.392, 21.184], [2.956, 8.12, 23.117], [8.203, 9.24, 23.413], [2.955, 6.65, 24.507], [4.803, 1.606, 21.116], [1.201, 5.357, 24.876], [1.205, 3.986, 23.408], [7.394, 8.204, 19.642], [8.2, 5.36, 24.883], [4.712, 2.978, 19.551], [1.13, 3.93, 21.264], [8.206, 2.552, 24.937], [8.652, 3.954, 15.431], [6.455, 2.872, 23.121], [3.396, 0.304, 14.07], [8.206, 7.801, 24.937], [4.704, 7.798, 24.936], [8.203, 3.99, 23.411], [4.988, 8.162, 16.392], [6.506, 0.537, 20.792], [6.051, 0.626, 17.4], [3.123, 4.338, 19.143], [2.955, 2.87, 23.116], [4.702, 2.549, 24.935], [2.545, 5.213, 20.86], [8.2, 0.11, 24.885], [9.943, 0.15, 22.926], [10.821, 1.283, 19.704], [9.652, 8.9, 19.391], [1.207, 2.548, 24.935], [2.95, 0.146, 22.925], [3.181, 0.106, 20.908], [6.286, 1.776, 19.098], [3.998, 0.045, 16.912], [10.368, 6.812, 19.438], [6.477, 2.412, 16.494], [8.921, 3.148, 18.582], [7.366, 6.517, 14.729], [1.205, 9.236, 23.409], [9.953, 8.124, 23.122], [6.45, 0.149, 22.925], [1.201, 0.107, 24.878], [4.704, 3.987, 23.408], [2.951, 5.396, 22.924], [6.34, 9.858, 19.092], [4.754, 9.55, 21.285], [6.455, 6.65, 24.51], [6.449, 5.399, 22.924], [7.554, 3.898, 17.429], [6.281, 4.359, 19.045], [1.498, 6.81, 20.535], [4.705, 0.107, 24.881], [3.217, 7.014, 14.798], [6.456, 8.123, 23.122], [1.274, 9.73, 21.357], [9.942, 5.4, 22.924], [4.402, 6.258, 16.204], [9.674, 2.983, 20.316], [9.954, 2.874, 23.122], [2.955, 1.4, 24.508], [9.937, 10.355, 20.79], [4.704, 5.356, 24.88], [10.608, 7.455, 17.566], [8.22, 4.041, 21.277], [0.473, 4.951, 18.828], [8.491, 1.373, 20.84], [9.25, 5.822, 15.36], [2.479, 9.814, 19.051], [8.501, 6.486, 20.128], [9.71, 5.091, 13.148], [7.854, 8.096, 17.637], [0.672, 10.198, 16.842], [5.943, 0.658, 12.803], [3.017, 6.371, 17.55], [4.668, 2.784, 14.534], [1.917, 4.612, 17.395], [9.243, 7.49, 12.36], [5.37, 8.358, 13.814], [2.975, 1.706, 19.574], [2.951, 8.438, 12.746], [4.248, 1.892, 12.626], [8.185, 0.087, 17.161], [10.533, 1.658, 12.581], [1.299, 10.037, 11.5], [9.441, 9.07, 17.051], [9.072, 2.927, 13.304], [3.348, 4.411, 15.982], [1.407, 2.448, 17.162], [6.572, 8.81, 11.516], [4.196, 9.416, 15.063], [2.053, 0.822, 17.962], [8.033, 1.53, 14.353], [7.982, 9.385, 21.249], [7.256, 7.72, 13.047]]}, "run_times": ["melt and quench of 2 cells with the learned potential PET-MAD, 64 runs (173 atoms): 2,969 to 5,810 s each on 4 vCPUs (AMD EPYC, Intel Xeon).", "r²SCAN relaxation in VASP, 127 runs (173 atoms): 1,730 to 6,597 s each on 16 vCPUs (AMD EPYC, Intel Xeon).", "HSE06 single point in VASP, 4 runs (173 atoms): 1,782 to 3,195 s each on 16 vCPUs (AMD EPYC, Intel Xeon).", "r²SCAN relaxation in VASP, with no result as it passed its time limit: 24,004 s on 16 vCPUs (Intel Xeon)."]}